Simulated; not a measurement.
{"film": "amorphous In–Ga–Zn oxide (In:Ga:Zn = 3:1:1)", "defect": "an oxygen vacancy", "method": "Plane-wave PAW DFT in VASP 6.6.1, with the potentials In_d, Ga_d_GW, Zn, O and H, at 450 eV, in a periodic amorphous cell of about 72 metal atoms, made self-consistent at the one k-point (¼, ¼, ¼). Each run begins with a rough one in PBEsol, which in a charged cell gives a BRMIX warning, as it starts from neutral atoms. Every run is a single point at a structure that r²SCAN relaxed in our DFT code, in a cell that a learned potential had quenched. A defect's structure is a minimum from a search about one site. It needn't be the lowest there, nor its charge the stable one. The cell has one defect for about 100 O, and a uniform background cancels any charge. Its O are matched to the perfect film's by the least movement, which also names any vacant site, and a distance from the defect is from the nearest of that site and its H. r²SCAN and LAK are meta-GGAs, and HSE06 is a screened hybrid. A quadrupole coupling, as NMR sees it, is C_Q = eQV_zz/h, where V_zz is the largest principal value in size of the electric field gradient at the nucleus, with the atoms at rest and no spin. η is that tensor's asymmetry, from 0 to 1, and near 1 the sign of C_Q means little. Q is 2.85783 for ²H, −25.58 for ¹⁷O, 772 for ¹¹⁵In, 107 for ⁷¹Ga and 122 for ⁶⁷Zn, in mb (Pyykkö, Mol. Phys. 116, 1328, 2018), the last good to 8%. The cores are frozen, so their polarisation is left out. The atoms described are any H, any hydroxyl's O, the nearest metal to any H on metal and, where electrons are trapped, the nearby metal or pair of metals whose spheres gain most s electrons in r²SCAN. Beside an H, those must also match the metals that hold the electrons in our DFT code. If that leaves no O or no metal, the most changed one is added, which is that within 4 Å whose 1s level the defect moves most, up or down. In, Ga and Zn count as bonded to O within 2.65, 2.35 and 2.5 Å, and to H within 2.45, 2.2 and 2.25, and H to O within 1.3.", "film's_making": "The film is modelled by 8 cubic, periodic and stoichiometric cells of 168 atoms, with no surface and no hydrogen of their own. A learned potential cooled each from a melt, at 10 K/ps from 1,900 to 700 K, at no pressure. r²SCAN relaxed the cells to zero pressure, though a cube keeps a shear stress of about 1 GPa, and aged them: it put a vacancy (neutral, and +2) or a proton at each O, or a hydride beside each metal atom, relaxed, undid that and relaxed again, and kept any form that was over 0.04 eV lower with no O–O or metal–metal bond. A wider search can still find lower ones. A sputtered or ALD film isn't made so, and its structure may differ.", "known_errors": "Against PySCF's r²SCAN with all electrons in 11 small molecules, the gradients at In, Ga and Zn were on average 10 to 12% too small with the usual potentials, and 2 to 4% with semicore ones, which free the next s and p shells. With either they were about 4% too small at O, and 3% too large at H. In four cells of amorphous InGaZnO₄, semicore potentials raised In's by 10%, Ga's by 9% and Zn's by 4%. No value here is corrected for that. In five defects' cells with the usual potentials, a cutoff of 600 eV or four k-points moved an element's in r²SCAN by under 1% on average. No larger cell was tried, and no second code has repeated a film.", "lab_check": "Against seven measured couplings of Zn, Ga and O in crystalline oxides and hydroxides, r²SCAN's median miss was 20%, which misses our bar of 15%, LAK's 20% and HSE06's 18%. r²SCAN's were 20 to 26% too small at three Ga, 43% at the one Zn, and up to 17% too large at three O. With semicore potentials, which we tried afterwards, its median miss was 18%. We found none at In or H, or in a film.", "series": "Quadrupole couplings: oxygen vacancies in amorphous In–Ga–Zn oxide (In:Ga:Zn = 3:1:1)", "cell": {"name": "cell 8, site 110", "atoms_with_no_defect": "In42 Ga14 Zn14 O98", "side_Å": 12.97, "film's_density_g/cm³": 6.27}, "charge": "+2", "metals_about_the_vacant_site_in_the_perfect_film": "In2Zn2", "atoms_within_4_Å_of_the_defect_or_described_below,_by_their_numbers_in_this_cell,_xyz_in_Å": "the vacant site: 0.00 0.00 0.00; Zn 64: -2.14 0.24 -0.51; In 33: 1.61 1.73 0.82; O 76: -2.10 0.16 1.57; Zn 69: 1.79 -1.91 0.22; O 82: -1.95 -1.72 -0.56; O 125: 2.26 -0.29 1.40; In 19: -1.25 -1.83 1.50; O 96: 0.29 -2.90 0.61; O 135: 2.43 1.57 -1.10; O 140: 0.41 1.80 2.49; O 156: -2.12 2.25 -0.63; O 144: 3.02 -1.26 -1.02; O 160: -0.21 -1.29 3.24; O 146: -2.49 0.28 -2.53; Zn 67: -0.70 -3.16 -1.47; O 162: 0.65 3.55 -0.07; O 70: 0.72 -0.35 -3.55; In 35: 2.56 0.11 -2.61; In 31: -0.76 1.00 -3.47; Ga 48: -0.81 3.44 -1.18; In 39: -1.19 0.70 3.48; In 41: 1.72 -0.15 3.47; O 143: -0.11 2.79 -2.72", "nuclei": [{"nucleus": "¹⁷O of atom 125", "is": "the most changed O within 4 Å", "neighbours_(and_how_many_O_each_metal_has)": "Zn at 2.06 Å (4 O), In at 2.14 Å (6 O), In at 2.20 Å (5 O), In at 2.22 Å (5 O)", "from_the_defect_Å": 2.68, "in_the_perfect_film": "In at 2.10 Å (6 O), Zn at 2.11 Å (4 O), In at 2.12 Å (5 O), In at 2.23 Å (6 O)", "moved_from_there_Å": 0.11, "in_the_perfect_film_in_r²SCAN": {"C_Q_MHz": -2.62, "η": 0.46}, "C_Q_MHz": {"r²SCAN": 1.26, "LAK": 1.12, "HSE06": 1.43}, "η": {"r²SCAN": 0.96, "LAK": 0.95, "HSE06": 0.96}}, {"nucleus": "⁶⁷Zn of atom 69", "is": "the most changed metal within 4 Å", "neighbours": "O at 1.85, 1.86, 2.06 and 2.41 Å; nearest metal In at 2.87 Å", "from_the_defect_Å": 2.63, "in_the_perfect_film": "O at 1.88, 1.94, 1.95 and 2.11 Å; nearest metal In at 2.89 Å", "moved_from_there_Å": 0.7, "in_the_perfect_film_in_r²SCAN": {"C_Q_MHz": 29.1, "η": 0.8}, "C_Q_MHz": {"r²SCAN": -45.3, "LAK": -45.4, "HSE06": -47.5}, "η": {"r²SCAN": 0.97, "LAK": 0.99, "HSE06": 0.91}}], "other_atoms_within_4_Å": {"columns": "the atom (and its neighbours), its distance from the defect in Å, C_Q in MHz in the perfect film in r²SCAN, the same here in r²SCAN, LAK and HSE06, and η here in r²SCAN", "rows": ["Zn 64 (5 O) 2.21 16.8 33.1 33.9 33.1 0.29", "In 33 (5 O, was 6 O) 2.50 -197 -293 -291 -314 0.61", "O 76 (In2GaZn) 2.62 4.20 3.96 3.69 4.15 0.53", "O 82 (In2Zn2, was In2GaZn2) 2.66 2.14 -1.67 -1.67 -1.68 0.70", "In 19 (5 O, was 6 O) 2.68 131 174 172 180 0.43", "O 96 (In2Zn2) 2.98 -2.07 3.29 3.03 3.49 0.13", "O 135 (In3) 3.10 4.94 5.46 5.06 5.76 0.51", "O 140 (In3Ga) 3.10 4.02 4.55 4.21 4.80 0.77", "O 156 (In2GaZn) 3.16 2.65 2.82 2.67 2.92 0.64", "O 144 (In3Zn) 3.42 -1.44 2.34 2.22 2.44 0.70", "O 160 (In4) 3.49 -3.31 3.52 3.31 3.68 0.72", "O 146 (In2GaZn) 3.56 3.05 2.74 2.60 2.90 0.73", "Zn 67 (6 O) 3.56 -17.2 14.9 15.3 15.0 0.80", "O 162 (InGa2, was In2Ga2) 3.61 4.71 4.88 4.59 5.06 0.24", "O 70 (In3) 3.64 6.24 6.08 5.54 6.43 0.15", "In 35 (5 O) 3.66 -246 -215 -213 -230 0.58", "In 31 (4 O) 3.70 -140 -144 -142 -152 0.68", "Ga 48 (4 O) 3.73 11.5 11.7 11.6 12.1 0.66", "In 39 (6 O) 3.74 156 170 169 180 0.93", "In 41 (6 O) 3.87 162 139 139 146 0.47", "O 143 (In2Ga) 3.90 6.15 6.05 5.64 6.30 0.26"]}, "run_times": ["r²SCAN ground state, with core levels and field gradients, in VASP, 2 runs (167 to 168 atoms): 690 to 915 s each on 16 vCPUs (AMD EPYC).", "LAK ground state, with core levels and field gradients, in VASP (167 atoms): 641 s on 16 vCPUs (AMD EPYC).", "HSE06 ground state, with core levels and field gradients, in VASP (167 atoms): 3,141 s on 16 vCPUs (AMD EPYC)."]}